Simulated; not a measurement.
{"material": "AlN with In on 16.7% of the cation sites, as a (0001) film at +1% biaxial strain", "series": ["AlN with 8 X on cation sites, in a cell of 48 formula units, as a film at +1% strain: the element X changes", "AlN with n In on cation sites, in a cell of 48 formula units, as a film at +1% strain: the number n changes", "AlN with 8 In on cation sites, in a cell of 48 formula units, as a film: the strain changes"], "method": "Plane-wave PAW DFT in our DFT code, with static nuclei, in a neutral periodic cell of 48 formula units, Al40In8N48. Structures were searched with the learned potential PET-MAD, which also proposed the steps, and relaxed on r²SCAN+rVV10's forces at the k-point (¼, ¼, ¼). Values in r²SCAN, PBEsol and LDA are each relaxed again in that functional, on its own lattice, and HSE06's are single points on the r²SCAN+rVV10 structures. Energies, gaps and charges are taken on four k-points that include Γ, after a search for lower electronic states, which also tries spin in the main method, and in the others if the gap is narrow. A gap is between the last filled and the first empty level there, a defect's included. The smooth cutoff is centred at 570 eV, or 510 eV in HSE06. The film is a bulk cell with no surfaces, whose plane is held at this strain from the same composition's stress-free wurtzite phase (positive is tensile). Its height is free. The cations are in one fixed quasi-random arrangement. Coordinations are Hoppe's effective ones, with their weighted bond lengths. The layered structure is the wurtzite's own cell, relaxed with each column's mean buckling held at zero, so it needn't be a minimum. Two cells' levels are lined up by the mean electrostatic potential at their N atoms. There is no vibrational, surface or interface energy.", "known_errors": ["The checks against measurements give mean differences, for r²SCAN+rVV10 unless another method is named. Our marks were set beforehand. A value's is in brackets, and changes between compositions or stresses have to be within 50% of their size, with 80% going the right way.", "The lattice constant a, against AlScN and GaScN films: 0.8% off on 13 values (mark 1%); the changes are 31% off; 9 of 9 go the right way. This met our marks.", "The ratio c/a, against AlScN, AlBN, GaScN and ZnMgO films: 0.9% off on 20 values (mark 1.5%); the changes are 33% off; 12 of 12 go the right way. This met our marks.", "The HSE06 gap, against AlScN, AlBN, AlYN and ZnMgO films: 12% off on 13 values (mark 10%); the changes are 39% off; 7 of 8 go the right way. This missed our marks.", "The dopant's share past which rock salt is lower than wurtzite, against where it first appears in films: 33% off on 4 values (mark 25%). This missed our marks. It's 49% against 35 to 40% in AlScN, 37% against 58% in ZnMgO, and 19% against 30% in AlCrN.", "Other dopants weren't checked, nor the effects of vacancies or strain.", "VASP's r²SCAN+rVV10 differs by 1% on 7 energies (of 339 meV per formula unit on average).", "In undoped crystals, on 33 energies (of 350 meV per formula unit on average), the differences from the RPA are 3% for r²SCAN+rVV10, 5% for r²SCAN, 9% for PBEsol, 6% for LDA and 4% for HSE06.", "A doped cell's stress-free phases are searched twice, the second time harder. So a lower form may remain.", "Another quasi-random arrangement of the dopants changed 36 energies between phases by 5% on average, and 27 meV per formula unit at most."], "energy_over_the_wurtzite_phase_meV_per_formula_unit": {"layered hexagonal (held flat)": {"r²SCAN+rVV10": 436.1, "r²SCAN": 439.4, "PBEsol": 402.7, "LDA": 414.7, "HSE06": 432.5, "methods_agree_on_the_sign": "yes"}}, "lowest_of_these": {"r²SCAN+rVV10": "wurtzite", "r²SCAN": "wurtzite", "PBEsol": "wurtzite", "LDA": "wurtzite", "HSE06": "wurtzite"}, "changes": {"from": "AlN with In on 16.7% of the cation sites, as a (0001) film at 0% biaxial strain", "the layered hexagonal (held flat) phase's energy over the wurtzite phase's, in meV per formula unit": {"r²SCAN+rVV10": -72.8, "r²SCAN": -70.4, "PBEsol": -71.3, "LDA": -74.9, "HSE06": -71.2, "methods_agree_on_the_sign": "yes"}, "the wurtzite phase's gap, in eV": {"r²SCAN+rVV10": -0.14, "r²SCAN": -0.13, "PBEsol": -0.13, "LDA": -0.13, "HSE06": -0.14, "methods_agree_on_the_sign": "yes"}, "the wurtzite phase's last filled and first empty levels, in eV": {"HSE06": [0.08, -0.06]}}, "phases": {"wurtzite": {"search": "PET-MAD relaxed 17 starts, of which 17 kept this phase, and r²SCAN+rVV10 refined 1.", "r²SCAN+rVV10": {"a_A": 3.204, "c_A": 5.07, "c_over_a": 1.583, "mean_u": 0.3835, "least_and_most_buckling_of_a_column_A": [0.37, 0.67], "volume_per_cation_site_A3": 22.53, "by_element": {"Al": {"coordination": 4.0, "bond_A": 1.909, "bader_charge_e": 2.5}, "In": {"coordination": 4.0, "bond_A": 2.125, "bader_charge_e": 1.55}, "N": {"coordination": 3.8, "bond_A": 1.927, "bader_charge_e": -2.34}}, "mean_stress_in_the_plane_GPa": 4.2}, "r²SCAN": {"a_A": 3.209, "c_A": 5.079}, "PBEsol": {"a_A": 3.211, "c_A": 5.081}, "LDA": {"a_A": 3.185, "c_A": 5.041}, "gap_eV": {"r²SCAN+rVV10": 3.28, "r²SCAN": 3.29, "PBEsol": 2.71, "LDA": 2.92, "HSE06": 4.06}}, "layered hexagonal (held flat)": {"r²SCAN+rVV10": {"a_A": 3.204, "c_A": 4.584, "c_over_a": 1.431, "mean_u": 0.5, "least_and_most_buckling_of_a_column_A": [0.0, 0.0], "volume_per_cation_site_A3": 20.37, "by_element": {"Al": {"coordination": 3.4, "bond_A": 1.84, "bader_charge_e": 2.52}, "In": {"coordination": 4.0, "bond_A": 2.071, "bader_charge_e": 1.64}, "N": {"coordination": 3.3, "bond_A": 1.86, "bader_charge_e": -2.37}}, "mean_stress_in_the_plane_GPa": -23.5}, "r²SCAN": {"a_A": 3.209, "c_A": 4.605}, "PBEsol": {"a_A": 3.211, "c_A": 4.588}, "LDA": {"a_A": 3.185, "c_A": 4.538}, "gap_eV": {"r²SCAN+rVV10": 2.87, "r²SCAN": 2.86, "PBEsol": 2.31, "LDA": 2.54, "HSE06": 3.61}, "last_filled_and_first_empty_levels'_shifts_from_the_wurtzite_phase_eV": {"HSE06": [1.07, 0.62]}}}, "r²SCAN+rVV10_structure_of_the_wurtzite_phase": {"cell_A": [[9.611, 0.0, 0.0], [0.0, 11.098, 0.0], [0.0, 0.0, 10.141]], "fractional_positions": {"Al": "0.0019 0.0006 0.9994; 0.1641 0.2480 0.9991; 0.9993 0.1629 0.2483; 0.1618 0.4108 0.2466; 0.9955 0.0006 0.4997; 0.1602 0.2500 0.4987; 0.9987 0.1660 0.7491; 0.1593 0.4108 0.7544; 0.0035 0.5021 0.9960; 0.1612 0.7526 0.0015; 0.0022 0.6711 0.2494; 0.1607 0.9210 0.2459; 0.9972 0.5002 0.5050; 0.1569 0.7553 0.5007; 0.9972 0.6674 0.7500; 0.1597 0.9207 0.7543; 0.3297 0.9997 0.9999; 0.4996 0.2499 0.0041; 0.3305 0.1696 0.2454; 0.5025 0.4067 0.2475; 0.5041 0.2461 0.4951; 0.3304 0.1635 0.7531; 0.3297 0.4942 0.0070; 0.4993 0.7514 0.9977; 0.5014 0.9234 0.2522; 0.5074 0.7545 0.5071; 0.5013 0.9201 0.7511; 0.8345 0.2508 0.9950; 0.6691 0.1631 0.2539; 0.6729 0.9989 0.5003; 0.8344 0.2485 0.5044; 0.6686 0.1647 0.7456; 0.8380 0.4172 0.7511; 0.6662 0.5002 0.9970; 0.8402 0.7495 0.9963; 0.8388 0.9184 0.2534; 0.6729 0.4997 0.5073; 0.8359 0.7498 0.5049; 0.6740 0.6711 0.7515; 0.8382 0.9160 0.7463", "In": "0.3305 0.0017 0.4974; 0.5031 0.4083 0.7514; 0.3307 0.6697 0.2451; 0.3308 0.4961 0.4908; 0.3291 0.6721 0.7518; 0.6690 0.0005 0.9986; 0.8381 0.4137 0.2495; 0.6697 0.6707 0.2504", "N": "0.9986 0.0024 0.1881; 0.1616 0.2470 0.1874; 0.9969 0.1648 0.4398; 0.1434 0.4085 0.4328; 0.9991 0.0036 0.6886; 0.1646 0.2469 0.6904; 0.9995 0.1656 0.9380; 0.1649 0.4129 0.9428; 0.0164 0.5109 0.1826; 0.1505 0.7620 0.1859; 0.9979 0.6641 0.4405; 0.1472 0.9130 0.4322; 0.0016 0.5007 0.6943; 0.1462 0.7625 0.6874; 0.0024 0.6654 0.9371; 0.1650 0.9178 0.9429; 0.3315 0.0028 0.1935; 0.5030 0.2420 0.1921; 0.3306 0.1856 0.4321; 0.5215 0.4090 0.4374; 0.3294 0.9978 0.7076; 0.4982 0.2279 0.6812; 0.3330 0.1676 0.9435; 0.4975 0.4159 0.9595; 0.3326 0.4802 0.1963; 0.5017 0.7709 0.1795; 0.3332 0.6874 0.4584; 0.5166 0.9124 0.4385; 0.3159 0.4901 0.6979; 0.5169 0.7592 0.6926; 0.3299 0.6636 0.9656; 0.4844 0.9114 0.9354; 0.6706 0.9995 0.2084; 0.8334 0.2324 0.1826; 0.6713 0.1647 0.4430; 0.8344 0.4150 0.4600; 0.6708 0.9991 0.6928; 0.8340 0.2504 0.6929; 0.6652 0.1835 0.9318; 0.8361 0.4183 0.9422; 0.6531 0.4929 0.1803; 0.8501 0.7598 0.1837; 0.6691 0.6653 0.4601; 0.8351 0.9139 0.4437; 0.6820 0.5078 0.6937; 0.8365 0.7514 0.6922; 0.6685 0.6683 0.9421; 0.8509 0.9097 0.9324"}}, "run_times": ["one phase's search with PET-MAD, and its r²SCAN+rVV10 relaxations in our DFT code (96 atoms): 136 s on 4 vCPUs (AMD EPYC).", "one phase's search with PET-MAD, and its r²SCAN+rVV10 relaxations in our DFT code (96 atoms): 100 s on 8 vCPUs (AMD EPYC).", "one phase's r²SCAN+rVV10 relaxations in our DFT code as a clamped film, with starts and steps from PET-MAD (96 atoms): 136 s on 8 vCPUs (AMD EPYC).", "one route's r²SCAN+rVV10 relaxations and elastic bands in our DFT code, with starts and steps from PET-MAD (96 atoms): 582 s on 8 vCPUs (Intel Xeon).", "r²SCAN+rVV10 single points in our DFT code, with a search for lower electronic states and Bader charges (96 atoms): 295 s on 8 vCPUs (Intel Xeon).", "the phases, bands and saddle relaxed again in r²SCAN, in our DFT code, with steps from PET-MAD (96 atoms): 888 s on 8 vCPUs (Intel Xeon).", "r²SCAN single points in our DFT code, with a search for lower electronic states (96 atoms): 129 s on 8 vCPUs (Intel Xeon).", "the phases, bands and saddle relaxed again in PBEsol, in our DFT code, with steps from PET-MAD (96 atoms): 296 s on 8 vCPUs (Intel Xeon).", "PBEsol single points in our DFT code, with a search for lower electronic states (96 atoms): 77 s on 8 vCPUs (Intel Xeon).", "the phases, bands and saddle relaxed again in LDA, in our DFT code, with steps from PET-MAD (96 atoms): 348 s on 8 vCPUs (Intel Xeon).", "LDA single points in our DFT code, with a search for lower electronic states (96 atoms): 50 s on 8 vCPUs (Intel Xeon).", "HSE06 single points in our DFT code, with a search for lower electronic states (96 atoms): 755 s on 16 vCPUs (Intel Xeon 6975P-C)."]}